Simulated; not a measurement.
{"formula": "KZn4P3", "space_group": "R-3m", "property": "electric field gradients and quadrupole couplings", "method": {"name": "r²SCAN", "program": "dft", "known_error": "In our tests on 74 crystals, 83 quadrupole couplings of various elements lay typically 10% from the measured ones, and within 25% four times in five, though small ones can be far off."}, "notes": ["The gradients are for atoms at rest. Vzz is the tensor's principal value of largest size. A coupling is the size of eQVzz/h, for the isotope's tabulated quadrupole moment Q (Stone, IAEA, INDC(NDS)-0833, 2021). A site's number counts its element's sites in the structure's order."], "caution": "The crystal's structure or ground state is in some doubt; see the notes after the results.", "structure": {"cell": {"a": 4.015, "c": 34.23}, "sites": [["K", "3a", 0, 0, 0], ["Zn", "6c", 0, 0, 0.1964], ["Zn", "6c", 0, 0, 0.4134], ["P", "3b", 0, 0, 0.5], ["P", "6c", 0, 0, 0.265]], "relaxed_in": "r²SCAN", "starting_structure": "a measured one from the Crystallography Open Database"}, "values": {"sites": {"K": {"Vzz_1e21_V_per_m2": -2.19, "asymmetry": 0.0, "isotope": "39K", "quadrupole_coupling_size_MHz": 3.19, "highest_NQR_line_MHz": 1.59}, "Zn1": {"Vzz_1e21_V_per_m2": -4.37, "asymmetry": 0.0, "Vzz_axis": "along c (towards a neighbouring P)", "isotope": "67Zn", "quadrupole_coupling_size_MHz": 12.9, "highest_NQR_line_MHz": 3.87}, "Zn2": {"Vzz_1e21_V_per_m2": 11.3, "asymmetry": 0.0, "Vzz_axis": "along c", "isotope": "67Zn", "quadrupole_coupling_size_MHz": 33.4, "highest_NQR_line_MHz": 10.0}, "P1": {"Vzz_1e21_V_per_m2": -2.59, "asymmetry": 0.0}, "P2": {"Vzz_1e21_V_per_m2": 0.75, "asymmetry": 0.0}}}, "ground_state": {"method": "r²SCAN", "program": "dft", "energy_above_hull_meV_per_atom": 0, "magnetic_order": "none"}, "notes_on_the_results": {"notes": ["The remaining notes are on the crystal's structure and ground state.", "Learned potentials relaxed some other structures of this formula and put them higher, and DFT didn't calculate them, so one may still be lower.", "At its size, the gap in r²SCAN is typically 20 to 40% too narrow, by our tests, and can be under half the real one."]}, "run_times": {"this_property": ["r²SCAN single point with electric field gradients (8 atoms, 338 k-points): 9 s on 4 vCPUs (AMD EPYC)."]}}